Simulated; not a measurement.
{"formula": "Te", "space_group": "P3_121", "property": "the band gap in LAK, TASK, mTASK or HLE17, semilocal stand-ins for a hybrid", "method": {"name": "a meta-GGA made for gaps, starting from the crystal as relaxed in r²SCAN+rVV10", "program": "VASP 6.6.1", "settings": {"functional": "HLE17"}, "run_in": "HLE17", "in_general": "Each meta-GGA is self-consistent on the ground state's structure and magnetic order, without spin–orbit coupling. In our tests against measured gaps, mean errors for s–p semiconductors and wide-gap insulators were: TASK +0.1 and −0.5 eV, mTASK +0.4 and +0.5, LAK −0.2 and −2.4, HLE17 −0.3 and −1.7, and r²SCAN −0.6 and −2.5. All were low for oxides with empty d shells, and TASK averaged −0.7 in oxides and fluorides. VASP gives the levels, and our own scripts find the band edges. Any check in GPAW calls Libxc through a wrapper of our own for LAK and HLE17, and makes some of its PAW files afresh.", "caveats": ["HLE17's authors scaled its exchange and correlation empirically, partly to match semiconductors' measured band gaps, and this crystal may have been among those used."]}, "values": {"band_gap_in_HLE17_in_eV": 0.39, "excess_of_the_least_direct_gap_over_the_band_gap_in_HLE17_in_eV": 0.02}, "structure": {"cell": {"a": 4.466, "c": 5.949}, "sites": [["Te", "3a", 0.2649, 0, "1/3"]], "relaxed_in": "r²SCAN+rVV10", "starting_structure": "a measured one from the Crystallography Open Database"}, "notes_on_the_results": {"notes": ["Band gap in HLE17, by VASP, on the structure that r²SCAN+rVV10 gave: 0.39 eV, indirect, from a point near k = (0.33, 0.33, 0.47) to H. At their nearest, the two edges' k-points lie 0.03 Å⁻¹ apart. The least direct gap is 0.41 eV, at a point near k = (0.33, 0.33, 0.49). Here k is in the reciprocal axes of the conventional cell.", "Band gap in r²SCAN+rVV10 itself, by our DFT code in the ground state: 0.31 eV, indirect, from a point near k = (0.33, 0.33, 0.47) to H."]}, "run_times": {"this_calculation": ["VASP, HLE17 ground state and band-edge search (3 atoms, 240 k-points): 47 s on 16 vCPUs (AMD EPYC)."]}}